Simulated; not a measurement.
{"formula": "ScTi2Ga2", "space_group": "P4/mbm", "property": "electric field gradients and quadrupole couplings", "method": {"name": "r²SCAN", "program": "dft", "known_error": "In our tests on 74 crystals, none a known magnet or with a U, 83 quadrupole couplings lay typically 10% from the measured ones, but small ones can be far off, and in four salts with nearly degenerate d orbitals Fe's Mössbauer splittings were mostly 1.6 to 3 times too large."}, "notes": ["The gradients are for atoms at rest. Vzz is the tensor's principal value of largest size. A coupling is the size of eQVzz/h, for the isotope's tabulated quadrupole moment Q (Stone, IAEA, INDC(NDS)-0833, 2021).", "The gradients are those of the magnetic state, whose order, uneven filling of the orbitals or slight distortion can give a site a gradient or an asymmetry that the structure's symmetry forbids. Where it makes a site's atoms differ, the largest is given. An NQR line leaves out the hyperfine field of that order, which would split it.", "The remaining notes are on the crystal's structure and ground state.", "r²SCAN can give a metal moments that are too large, or that the real one lacks, and can choose the wrong order."], "caution": "Some of these results are doubtful; see the notes after them.", "values": {"sites": {"Sc": {"Vzz_1e21_V_per_m2": 1.15, "asymmetry": 0.0, "isotope": "45Sc", "quadrupole_coupling_size_MHz": 6.11, "highest_NQR_line_MHz": 1.31}, "Ti": {"Vzz_1e21_V_per_m2": -2.75, "asymmetry": 0.48, "isotope": "49Ti", "quadrupole_coupling_size_MHz": 16.5, "highest_NQR_line_MHz": 3.44}, "Ga": {"Vzz_1e21_V_per_m2": 4.72, "asymmetry": 0.68, "Vzz_axis": "along c", "isotope": "69Ga", "quadrupole_coupling_size_MHz": 19.5, "highest_NQR_line_MHz": 10.5}}}, "structure": {"cell": {"a": 7.236, "c": 3.391}, "sites": [["Sc", "2a", 0, 0, 0], ["Ti", "4h", 0.1738, 0.6738, 0.5], ["Ga", "4g", 0.3744, 0.8744, 0]], "relaxed_in": "r²SCAN", "starting_structure": "a calculated one from the Alexandria database"}, "ground_state": {"method": "r²SCAN", "program": "dft", "energy_above_hull_meV_per_atom": 94, "magnetic_order": "antiferromagnetic"}, "notes_on_the_results": {"notes": ["By Löwdin's projections, Ga's p orbital along the axis of Vzz holds 0.84 electrons, and the two across it 0.93 each on average. These counts move charge from anions to cations, so they compare only between sites with like neighbours, and to about 0.03 electron. In our tests an imbalance of under 0.2 electron followed the gradient poorly.", "At Sc and Ti, a coarser mesh of k-points may change the gradient by up to a quarter, or by 0.04 × 10²¹ V/m² where it is small."]}, "run_times": {"this_property": ["r²SCAN single point with electric field gradients, 2 runs (20 atoms, spin-polarised): 39 s (250 k-points) and 91 s (588 k-points) on 16 vCPUs (Intel Xeon).", "r²SCAN single point (20 atoms, 250 k-points, spin-polarised): 50 s on 16 vCPUs (Intel Xeon).", "Together these used 48 vCPU-minutes."]}}